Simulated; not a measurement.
{"formula": "MgHf5Ir6", "space_group": "Immm", "property": "plasma frequency and Fermi velocity", "method": {"name": "r²SCAN", "program": "The DFT code and BoltzTraP2 26.3.1", "known_error": "In our tests on 28 metals, its plasma frequencies missed the measured ones by 13% in the median and were mostly too high, most of all in the magnets Fe and FeSn, at 1.7 and 2.6 times the measured."}, "notes": ["BoltzTraP2 interpolated the bands from 1151 irreducible k-points. The sums over the Fermi surface are at 300 K, without spin–orbit coupling. The plasma frequency is Drude's, unscreened. All electrons are taken to have one mean free path λ, which isn't calculated. Correlations that make electrons heavier are left out."], "structure": {"cell": {"a": 4.365, "b": 7.118, "c": 13.107}, "sites": [["Mg", "2a", 0, 0, 0], ["Hf", "2d", 0.5, 0, 0.5], ["Hf", "4i", 0, 0, 0.3311], ["Hf", "4j", 0.5, 0, 0.1589], ["Ir", "4h", 0, 0.2443, 0.5], ["Ir", "8l", 0, 0.2522, 0.168]], "relaxed_in": "r²SCAN", "starting_structure": "a calculated one from the Alexandria database"}, "values": {"plasma_frequency_eV": 4.8, "rms_fermi_velocity_1e5_m_per_s": 5.64, "resistivity_times_mean_free_path_1e-16_ohm_m2": 12.9, "lowest_plasma_frequency_eV": 2.9, "highest_plasma_frequency_eV": 7.21, "resistivity_times_mean_free_path_along_best_axis_1e-16_ohm_m2": 5.9, "resistivity_times_mean_free_path_along_worst_axis_1e-16_ohm_m2": 32.8}, "ground_state": {"method": "r²SCAN", "program": "dft", "energy_above_hull_meV_per_atom": 58, "magnetic_order": "none"}, "notes_on_the_results": {"notes": ["The plasma frequency is 7.21 eV along b, 2.94 along c and 2.90 along a, with a root mean square of 4.80. On their own k-mesh, these sums have 0.47 states per eV and atom at the Fermi level.", "The resistivity times λ is 5.90 × 10⁻¹⁶ Ω m² along b, 31.7 along a and 32.8 along c, with a harmonic mean of 12.9."]}, "run_times": {"this_property": ["r²SCAN single point with band energies, 8 runs (12 atoms, 243 k-points): from 19 s (bands at 77 k-points) to 57 s (bands at 320 k-points) on 16 vCPUs (Intel Xeon), summing to 5.6 min.", "BoltzTraP2, band interpolation and Boltzmann transport, 4 runs (12 atoms, 9 bands): from 5 s (77 irreducible k-points) to 12 s (1,151 irreducible k-points) on 4 vCPUs (AMD EPYC), summing to 31 s.", "Together these used 92 vCPU-minutes."]}}